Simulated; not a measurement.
{"formula": "Hf7TiO16", "space_group": "P-1", "property": "elastic stiffness", "method": {"name": "r²SCAN, from the stresses under strains of about 1% with the atoms relaxed, at 0 K", "program": "dft", "known_error": "In our tests of r²SCAN on semiconductors and insulators without moments, the bulk modulus was typically 6% from the measured one (167 crystals), and the shear modulus 4%, mostly too high (57)."}, "notes": ["The constants are the independent ones, in Voigt's notation, with x along a and y in the plane of a and b.", "The first three moduli are a polycrystal's, as Hill's means of Reuss's and Voigt's bounds, and they give the sound speeds and the Debye temperature. The hydrostatic bulk modulus is a single crystal's, in the limit of zero pressure. The minimum conductivity is Cahill's estimate of what vibrations alone would carry in the same solid fully disordered, at high temperature, and isn't the crystal's.", "An elastically stable crystal can still have unstable vibrations.", "The values leave out spin–orbit coupling.", "The remaining notes are on the crystal's structure and ground state.", "In a wide-gap oxide of Ti, V, Nb, Ta, Mo or W, the gap in r²SCAN is typically 0 to 15% below the measured edge of absorption, by our tests."], "values": {"bulk_modulus_GPa": 203, "shear_modulus_GPa": 97.0, "young_modulus_GPa": 251, "poisson_ratio": 0.29, "elastically_stable": true, "elastic_constants_GPa": {"C11": 373, "C12": 168, "C13": 149, "C22": 360, "C23": 148, "C33": 256, "C44": 118, "C55": 123, "C66": 91.3, "C14": 0.9, "C15": -30.8, "C16": 17.0, "C24": 24.4, "C25": -0.1, "C26": 35.4, "C34": 7.5, "C35": 3.3, "C36": 32.6, "C45": 3.4, "C46": -10.7, "C56": 17.7}, "density_g_per_cm3": 9.49, "hydrostatic_bulk_modulus_GPa": 192, "bulk_modulus_bounds_GPa": [192, 213], "shear_modulus_bounds_GPa": [92.5, 101], "universal_anisotropy_index": 0.59, "bulk_over_shear_modulus": 2.09, "young_moduli_along_x_y_z_GPa": [253, 243, 169], "linear_compressibilities_along_x_y_z_per_TPa": [1.11, 1.37, 2.72], "longitudinal_sound_speed_km_per_s": 5.92, "transverse_sound_speed_km_per_s": 3.2, "mean_sound_speed_km_per_s": 3.57, "debye_temperature_K": 473, "minimum_lattice_thermal_conductivity_W_per_m_K": 1.4}, "structure": {"cell": {"a": 8.411, "b": 8.476, "c": 9.424, "alpha": 111.07, "beta": 107.69, "gamma": 104.98}, "sites": [["Hf", "2i", 0.1209, 0.3688, 0.0363], ["Hf", "2i", 0.124, 0.8671, 0.5358], ["Hf", "2i", 0.1643, 0.1606, 0.2839], ["Hf", "2i", 0.3313, 0.8396, 0.2135], ["Hf", "2i", 0.3337, 0.3446, 0.7198], ["Hf", "2i", 0.3742, 0.1289, 0.9658], ["Hf", "2i", 0.3745, 0.6322, 0.4668], ["Ti", "2i", 0.1717, 0.6536, 0.778], ["O", "2i", 0.0878, 0.8821, 0.1413], ["O", "2i", 0.0891, 0.3914, 0.6436], ["O", "2i", 0.0993, 0.3963, 0.266], ["O", "2i", 0.1119, 0.9006, 0.7664], ["O", "2i", 0.1325, 0.0999, 0.4898], ["O", "2i", 0.1333, 0.595, 0.9847], ["O", "2i", 0.2387, 0.6975, 0.6185], ["O", "2i", 0.244, 0.2041, 0.1148], ["O", "2i", 0.2573, 0.7997, 0.391], ["O", "2i", 0.2608, 0.303, 0.8926], ["O", "2i", 0.3617, 0.8979, 0.0081], ["O", "2i", 0.3671, 0.4058, 0.5154], ["O", "2i", 0.3897, 0.1007, 0.7346], ["O", "2i", 0.3894, 0.6017, 0.2362], ["O", "2i", 0.4049, 0.6212, 0.8593], ["O", "2i", 0.4131, 0.1202, 0.3599]], "relaxed_in": "r²SCAN", "starting_structure": "an ordered model of a disordered alloy, made by putting other elements into a structure from the Materials Project or the Crystallography Open Database and relaxing it with the learned potential PET-OMat"}, "ground_state": {"method": "r²SCAN", "program": "dft", "energy_above_hull_meV_per_atom": 16, "magnetic_order": "none"}, "run_times": {"this_property": ["r²SCAN relaxation in a fixed cell for the elastic constants, 13 runs (48 atoms, 36 k-points): from 54 s to 3.4 min (both of those: 5 steps) on 16 vCPUs, summing to 18 min."]}}